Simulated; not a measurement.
{"formula": "LaSbS", "space_group": "P4/nmm", "property": "relaxed structure and formation energy", "method": {"name": "r²SCAN+rVV10", "program": "dft", "known_error": "On compounds with a large volume per atom in our tests, it missed measured formation enthalpies by 0.06 eV per atom and volumes by 1.7% on average. Its competing phases and elements may have used one too. Put on one zero, their energies agreed within 0.13 meV per atom in nine of ten, but about one magnetic run in fifty ended in another state."}, "notes": ["A learned potential took the relaxation's first steps, and DFT finished it. No distortion of lower symmetry was looked for, except any that an order of spins or orbitals brings, so the crystal may be unstable against one.", "The values with spin–orbit coupling rest on a further run, with no atom moved. All the others leave it out.", "The hull is built from a list of measured and predicted phases of these elements, in the same method. Most of those were relaxed by a learned potential and then loosely by DFT, which in a few left the potential's cell as it was.", "The states at the Fermi level are averaged over about 0.1 eV.", "The formation energy is relative to double hcp La, rhombohedral Sb and orthorhombic S₈.", "Our list of phases has no other structure of this formula, so none was compared."], "structure": {"origin_choice": 2, "cell": {"a": 4.179, "c": 9.033}, "sites": [["La", "2c", 0.25, 0.25, 0.3067], ["Sb", "2a", 0.75, 0.25, 0], ["S", "2c", 0.25, 0.25, 0.6287]], "relaxed_in": "r²SCAN+rVV10", "before_relaxation": {"source": "a calculated one from the Open Quantum Materials Database", "space_group": "P4/nmm", "origin_choice": 2, "cell": {"a": 4.194, "c": 9.053}, "sites": [["La", "2c", 0.25, 0.25, 0.3082], ["Sb", "2a", 0.75, 0.25, 0], ["S", "2c", 0.25, 0.25, 0.6294]]}}, "values": {"formation_energy_eV_per_atom": -1.847, "energy_above_hull_meV_per_atom": 0, "cohesive_energy_eV_per_atom": 5.21, "band_gap_eV": 0.0, "states_at_fermi_level_per_eV_per_atom": 0.09, "unenhanced_sommerfeld_coefficient_mJ_per_K2_per_mol_of_atoms": 0.21, "density_g_per_cm3": 6.16, "volume_Å3_per_atom": 26.29, "magnetic_order": "none", "formation_energy_with_spin_orbit_eV_per_atom": -1.848, "band_gap_with_spin_orbit_eV": 0.0, "states_at_fermi_level_with_spin_orbit_per_eV_per_atom": 0.09, "dimensions_of_bonding": 3, "is_polar": false, "nearest_neighbours_Å": {"La–S": 2.91, "Sb–Sb": 2.95}, "neighbours": {"La": "5 S (1 at 2.91 and 4 at 3.01 Å) and 4 Sb at 3.47 Å", "Sb": "4 Sb at 2.95 Å and 4 La at 3.47 Å", "S": "5 La (1 at 2.91 and 4 at 3.01 Å) [SLa₅ square pyramid]"}, "lowest_mixture_of_other_formulas": [{"formula": "La2S3", "space_group": "Pnma", "share_of_atoms": 0.556, "formation_energy_eV_per_atom": -2.538, "structure_is_from": "the Materials Project"}, {"formula": "LaSb2", "space_group": "Cmce", "share_of_atoms": 0.333, "formation_energy_eV_per_atom": -1.043, "structure_is_from": "the Materials Project"}, {"formula": "Sb", "share_of_atoms": 0.111}], "energy_above_that_mixture_meV_per_atom": -89}, "notes_on_the_results": {"notes": ["Through its 5 S, La shares edges with 8 La, and corners with 4 La (La–S–La 158°). That count leaves out Sb.", "The relaxed crystal is itself among the listed phases, one built by analogy with a form of SmSbS.", "No lower state came from starting with parallel spins.", "It has no gap, as the valence and conduction bands overlap, by at least 0.24 eV.", "With spin–orbit coupling it has no gap, as the valence and conduction bands overlap by at least 0.20 eV. Without it there is none, as they overlap by at least 0.24 eV. The two overlaps come from different k-points, so a change in them needn't all be the coupling's."]}, "run_times": {"relaxation_and_ground_state": ["The learned potential PET-MAD, first guess at the structure, which DFT may not use (6 atoms): 9 s on 4 vCPUs (Intel Xeon).", "r²SCAN+rVV10 single point, 6 runs (6 atoms): from 8 s (196 k-points, spin-polarised, light settings) to 18 s (576 k-points) on 4 vCPUs (AMD EPYC), summing to 69 s.", "r²SCAN+rVV10 relaxation (6 atoms, 128 k-points, 5 steps): 16 s on 4 vCPUs (AMD EPYC).", "r²SCAN+rVV10 single point with band energies, 2 runs (6 atoms, 294 k-points): 9 s (bands at 145 k-points) and 11 s (bands at 426 k-points) on 16 vCPUs (AMD EPYC).", "r²SCAN+rVV10 single point with band energies, 2 runs (6 atoms, 294 k-points): 9 s (bands at 16 k-points) and 9 s (bands at 20 k-points) on 4 vCPUs (AMD EPYC).", "r²SCAN+rVV10 single point with density of states (6 atoms, 128 k-points, 1,024-point k-mesh for the density of states): 25 s on 4 vCPUs (AMD EPYC).", "r²SCAN+rVV10+SOC single point with density of states (6 atoms, 128 k-points, 1,024-point k-mesh for the density of states): 34 s on 16 vCPUs (AMD EPYC).", "r²SCAN+rVV10+SOC single point with band energies (6 atoms, 128 k-points, bands at 12 k-points): 9 s on 16 vCPUs (AMD EPYC).", "Together these used 26 vCPU-minutes."]}}